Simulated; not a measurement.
{"formula": "AgCuZnF6", "space_group": "P-31c", "property": "electronic permittivity and Born charges", "method": {"name": "HSE06 perturbation theory, with the ions held, on the structure from r²SCAN, in its magnetic order", "program": "dft", "known_error": "In our tests of HSE06 on 15 magnetic insulators, beside four in which it gave no value or didn't finish, the electronic permittivity was typically 6% from the measured one, and no crystal's mean error was much over 10%, except in two compounds of Eu, whose values were 20 and 51% too high."}, "notes": ["The indices and the reflectance, at normal incidence, hold well below the gap and above the vibrations, and the polarisability is by Clausius and Mossotti's relation. A single permittivity is a mean over directions, and the single index and the reflectance follow from the mean electronic permittivity. The principal indices are listed lowest first, and the birefringence is their spread.", "Tensors have x along a and y in the plane of a and b, and a Born tensor is that of the atom at its site's listed position, with a row for each direction of the field.", "The structure's stability wasn't tested in HSE06.", "The remaining notes are on the crystal's structure and ground state.", "r²SCAN can choose the wrong magnetic order, or give one to a crystal that really has none."], "caution": "Some of these results are doubtful; see the notes after them.", "structure": {"cell": {"a": 5.212, "c": 9.855}, "sites": [["Ag", "2b", 0, 0, 0], ["Cu", "2c", "1/3", "2/3", 0.25], ["Zn", "2d", "2/3", "1/3", 0.25], ["F", "12i", 0.0158, 0.3693, 0.1423]], "relaxed_in": "r²SCAN", "starting_structure": "a calculated one from the Alexandria database"}, "values": {"electronic_permittivity": 5.99, "refractive_index": 2.45, "principal_refractive_indices": [2.385, 2.385, 2.565], "birefringence": 0.18, "reflectance_below_the_gap": 0.176, "electronic_polarisability_Å3_per_formula_unit": 17.3, "electronic_permittivity_tensor": [[5.69, 0, 0], [0, 5.69, 0], [0, 0, 6.58]], "born_charges_e": [{"site": "Ag", "mean": 1.17, "tensor": [[1.17, -0.66, 0], [0.66, 1.17, 0], [0, 0, 1.18]]}, {"site": "Cu", "mean": 2.57, "tensor": [[2.84, 0, 0], [0, 2.84, 0], [0, 0, 2.03]]}, {"site": "Zn", "mean": 2.26, "tensor": [[2.82, 0, 0], [0, 2.82, 0], [0, 0, 1.13]]}, {"site": "F", "mean": -1.0, "tensor": [[-1.27, -0.48, -0.09], [-0.83, -1.01, -0.21], [-0.47, -0.42, -0.72]]}]}, "ground_state": {"method": "r²SCAN", "program": "dft", "energy_above_hull_meV_per_atom": 17, "magnetic_order": "antiferromagnetic"}, "notes_on_the_results": {"notes": ["Where the gap without exact exchange is narrow or closed, as it is here, HSE06's electronic permittivity can be far off.", "The remaining notes are on the crystal's structure and ground state.", "Without a U, the gap in r²SCAN of a compound with moments on an open d shell can be several times too narrow."]}, "run_times": {"this_property": ["HSE06 single point (18 atoms, 48 k-points, spin-polarised): 63 s on 16 vCPUs (AMD EPYC).", "HSE06 DFPT permittivity and Born charges with their ground state (18 atoms, 48 k-points, further k-points of its own for the field's response, spin-polarised): 6.7 min on 32 vCPUs (Intel Xeon).", "Together these used 3.8 vCPU-hours."]}}